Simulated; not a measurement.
{"formula": "HfPoS", "space_group": "P3m1", "property": "band gap", "method": {"name": "HSE06, without phonons or spin–orbit coupling, but for the values that name the coupling", "program": "dft", "known_error": "In our tests HSE06 closed several narrow gaps, of up to 0.3 eV, and an optical one of 0.75 eV. A zero can also be false where the real crystal has a lower symmetry."}, "notes": ["The calculation keeps the crystal's symmetry, so it could miss a gap that needs orbitals or charges to order, or atoms to pair.", "The remaining notes are on the crystal's structure and ground state.", "Nearly all the compounds of Po from which the hull is built are copies of like elements' compounds, so a missing competing phase is likelier than usual."], "structure": {"cell": {"a": 3.821, "c": 6.501}, "sites": [["Hf", "1a", 0, 0, 0], ["Po", "1b", "1/3", "2/3", 0.3068], ["S", "1c", "2/3", "1/3", 0.8057]], "relaxed_in": "r²SCAN+rVV10", "starting_structure": "a guess, made by putting other elements into another crystal's structure, with its cell estimated from like compounds, by learned potentials and a fit to DFT's volumes"}, "values": {"band_gap_eV": 0.0, "band_gap_with_spin_orbit_eV": 0.0}, "ground_state": {"method": "r²SCAN+rVV10", "program": "dft", "energy_above_hull_meV_per_atom": 21, "band_gap_eV": 0.0, "band_gap_with_spin_orbit_eV": 0.0, "magnetic_order": "none"}, "notes_on_the_results": {"notes": ["The valence and conduction bands overlap, by at least 0.27 eV.", "When HSE06 is made self-consistent with spin–orbit coupling, any gap is still under 0.05 eV.", "The remaining notes are on the crystal's structure and ground state.", "Spin–orbit coupling takes the ground state's density of states at the Fermi level from 0.27 to 0.33 per eV per atom."]}, "run_times": {"this_property": ["HSE06 single point with band energies (3 atoms, 196 k-points, bands at 2 k-points): 41 s on 16 vCPUs (Intel Xeon).", "HSE06+SOC single point with band energies (3 atoms, 196 k-points, bands at 3 k-points): 3.6 min on 16 vCPUs (Intel Xeon).", "Together these used 68 vCPU-minutes."]}}